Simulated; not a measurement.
{"step": "Ru(MeCp)* → Ru* + (MeCp)*", "abbreviations": {"MeCp": "methylcyclopentadienyl, C6H7"}, "face": "Ru(0001)", "about": "Part of a network of reactions for the thermal atomic layer deposition of Ru on itself. The slab was cut from the crystal at rev-vdW-DF2's lattice (a = 2.711, c = 4.276 Å), and is 6.4 Å thick, with its lowest 50% of atoms held. In rev-vdW-DF2's tests of this slab with Cl, CO and an adatom, a finer k-mesh than the energies' moved an energy of adsorption by up to 0.01 eV (0.5%), a wider cell (where the site was the same) by 0.01 eV (0.6%), and more held layers by 0.07 eV (3.3%), where the percentages are of those energies' mean size.", "method": "Plane-wave PAW DFT in our DFT code. rev-vdW-DF2 made the structures and vibrations, from starts that learned potentials proposed, and r²SCAN+rVV10, optB88-vdW and RPBE are single points on those structures. optB88-vdW is close kin to rev-vdW-DF2, so their agreement shows little, and RPBE has no dispersion, so it binds large fragments too weakly. A star marks what is adsorbed. Each fragment is alone in its cell on a clean face, where a film that grows is crowded and rough. Energies are electronic, with no zero-point energy unless they say so. The slab is Ru64, with its lowest 32 atoms held, in a cell of 1.02 nm² by 25 Å, with a dipole correction. Its k-mesh is 2×2 shifted for structures and 3×3 shifted for energies, which are extrapolated from a Gaussian smearing of 0.2 eV. Each energy had a search for lower electronic states. rev-vdW-DF2's also tested for a magnet, and the other methods have spin only where it found one. Wavenumbers are with the slab held still, so by the reduced mass the stretch of a bond to one of its atoms is too low, by up to about half where that atom is much the lighter. Reactants and products are each at their lowest found, and apart, from runs that aren't among those timed here. Atoms count as bonded within 1.22 times the sum of their covalent radii plus 0.1 Å, and hollows of different stacking aren't told apart.", "search": "The learned potential PET-MAD began 32 scans, and refined the lowest, which it also tried at 24 other places. Another learned potential climbed from 32 copies of the lowest tops. DFT tried 3 of the lowest paths, and a lower one may exist. Moves between sites and conformers are taken to be faster than the step. One calculator jumped between all these structures, which is the likely cause of any warning on its trajectory's energy.", "known_errors": ["Against 15 barriers of small molecules on Ru, Rh, Ir and NiAl, derived from measurements (three are those of functionals that match molecular beams, one of them RPBE), the mean absolute error was 0.41 eV (46% of the mean size) in rev-vdW-DF2, 0.50 (55%) in r²SCAN+rVV10, 0.35 (39%) in optB88-vdW and 0.16 (18%) in RPBE. On average rev-vdW-DF2 put the 7 from the gas 0.56 eV (77%) too low, the 5 splittings on the surface 0.29 eV (31%) too low and the 3 recombinations 0.28 eV (22%) too high. In rev-vdW-DF2, 29 differences between them of over 0.2 eV (0.87 on average) were 58% off, and 86% had the right sign. So rev-vdW-DF2 missed our pass mark (0.2 eV and 25%, with differences under 50% off and 85% right in sign). RPBE met it. Trends between faces are barely tested. No measured case had a halogen, a precursor or a large ligand, or was on Mo or a silicide.", "In all 26 whole reactions that were checked against tabulated enthalpies (of metal halides, carbonyls and RuO₄), all four methods put the way from the gaseous precursor to the film too far uphill, by a mean 1.6 to 1.9 eV a molecule (47% to 57% of the mean size). Their spread doesn't show this error, and how it's shared among the steps is unknown.", "A random 162 steps were searched again on PET-MAD alone, about three times as hard and from another seed. In rev-vdW-DF2 its top was over 0.1 eV lower (about 14% of a typical barrier) in 24, and that much higher in 11. Only 10 of the lower ones were converged saddles that lead to the products, and those were at most 0.5 eV lower.", "As a test of the program alone, VASP made r²SCAN+rVV10 single points on the same structures for 1099 steps of smaller fragments without spin. Its barriers differed from our DFT code's by a mean 0.004 eV (0.6% of their mean size), and by at most 0.03."], "outcome": "The top is a saddle that was converged on DFT's forces, with a negative curvature along its mode. DFT relaxations from its two sides gave the structures before and after it. Those could stop at 0.05 eV/Å, so either may be a shelf and no true minimum. It's the highest point of a path of several stages, not all of which DFT followed.", "top_above_the_reactants_eV": {"rev-vdW-DF2": 0.76, "r²SCAN+rVV10": 0.81, "optB88-vdW": 0.88, "RPBE": 1.57, "range": "0.81 eV, 81% of their mean size (0.12 eV without RPBE)"}, "reaction_energy_eV": {"rev-vdW-DF2": 0.02, "r²SCAN+rVV10": 0.01, "optB88-vdW": 0.14, "RPBE": 0.73, "range": "0.72 eV, 320% of their mean size (0.13 eV without RPBE)", "signs": "too near zero to tell"}, "rates": {"about": "By transition-state theory, at kT/h over the highest in free energy of the top and the two sides, with no tunnelling, diffusion or count of equivalent paths. Where two fragments meet, a constant is per site, and is to be multiplied by both coverages. The adsorbate's atoms vibrate harmonically on a rigid slab, with imaginary modes and those under 50 cm⁻¹ raised to that, which understates the entropy of what is loosely bound.", "°C": [200, 300, 400], "forward": {"rev-vdW-DF2_zero_point_change_to_the_top_eV": -0.13, "rev-vdW-DF2_prefactor_over_the_top_at_300_°C_per_s": "3.8e+11", "log10_rate_constant_per_s": {"rev-vdW-DF2": [4.8, 6.0, 6.8], "r²SCAN+rVV10": [4.3, 5.6, 6.5], "optB88-vdW": [3.5, 4.9, 5.9], "RPBE": [-3.8, -1.1, 0.8], "range": [8.6, 7.1, 6.0], "range_without_RPBE": [1.3, 1.1, 0.9]}}, "backward": {"rev-vdW-DF2_zero_point_change_to_the_top_eV": -0.06, "rev-vdW-DF2_prefactor_over_the_top_at_300_°C_per_s": "3.0e+12", "log10_rate_constant_per_s": {"rev-vdW-DF2": [5.1, 6.4, 7.3], "r²SCAN+rVV10": [4.6, 6.0, 7.0], "optB88-vdW": [5.1, 6.4, 7.3], "RPBE": [4.1, 5.6, 6.6], "range": [1.0, 0.8, 0.7], "range_without_RPBE": [0.5, 0.4, 0.3]}}}, "in_rev-vdW-DF2": {"apart": {"Ru(MeCp)*": "Ru to 3 Ru", "Ru*": "Ru to 3 Ru", "(MeCp)*": "C to 1 Ru (×5)"}, "along_the_path": {"before": {"eV_against_the_top_on_the_structures_mesh": -0.15, "parting_Ru1–C13_Å": 2.18, "bonded": "Ru to 3 Ru; C to 1 Ru (×5)"}, "top": {"eV_against_the_top_on_the_structures_mesh": 0.0, "parting_Ru1–C13_Å": 2.35, "bonded": "Ru to 3 Ru; C to 1 Ru (×4)"}, "after": {"eV_against_the_top_on_the_structures_mesh": -0.38, "parting_Ru1–C13_Å": 3.23, "bonded": "Ru to 3 Ru; C to 1 Ru (×4); C to 2 Ru"}}, "at_the_top": {"bonds_to_the_slab_Å": {"Ru1–Ru(s)": [2.33, 2.37, 2.5], "C6–Ru(s)": [2.28], "C7–Ru(s)": [2.29], "C9–Ru(s)": [2.24], "C11–Ru(s)": [2.22]}, "own_bonds_Å": {"C2–C6": 1.5, "C6–C7": 1.44, "C7–C9": 1.46, "C9–C11": 1.48, "Ru1–C13": 2.35, "C6–C13": 1.48, "C11–C13": 1.45}, "bader_charge_e": -0.41, "bader_charges_e": {"Ru1": 0.0, "C2": 0.02, "C6": -0.08, "C7": -0.12, "C9": -0.14, "C11": -0.13, "C13": -0.16}, "work_function_eV": {"clean": 5.3, "with_it": 4.17}, "d_band_centre_of_the_bonded_atoms_when_clean_eV": -1.46, "largest_move_of_a_slab_atom_Å": 0.18, "wavenumbers_cm-1": "91i 69 83 98 137 155 191 207 230 290 330 334 523 538 610 671 743 753 797 842 886 912 945 965 997 1002 1127 1170 1234 1258 1303 1352 1359 1407 1428 2596 2874 2922 3002 3020 3056 3086", "structure_Å": "Ru1 0.00 0.00 1.72; C2 -0.33 3.77 3.00; H3 -0.44 4.86 2.89; H4 -0.28 3.54 4.08; H5 -1.26 3.31 2.61; C6 0.90 3.27 2.31; C7 2.11 4.04 2.17; H8 2.18 5.08 2.50; C9 3.27 3.15 2.10; H10 4.23 3.42 2.56; C11 2.75 1.78 2.22; H12 3.34 0.98 2.66; C13 1.30 1.84 2.40; H14 0.86 1.21 3.22; Ru(s) -1.64 -0.93 0.08; Ru(s) 1.31 -0.98 0.06; Ru(s) -0.20 1.62 0.00; Ru(s) 1.13 3.83 0.11; Ru(s) 3.87 3.82 0.04; Ru(s) 2.57 1.48 0.03"}}, "run_times": ["a search for a fragment's poses with the learned potential PET-MAD (78 atoms): 419 s on 16 vCPUs (Intel Xeon).", "a search for a step's saddles with the learned potential PET-MAD (78 atoms): 1,982 s on 16 vCPUs (AMD EPYC).", "rev-vdW-DF2 search for a saddle and its ends in our DFT code, with the learned potential PET-MAD choosing the steps (78 atoms): 1,015 s on 16 vCPUs (AMD EPYC).", "rev-vdW-DF2 relaxation of a slab in our DFT code (64 atoms): 29 s on 16 vCPUs (AMD EPYC).", "rev-vdW-DF2 single point on a slab in our DFT code, with a search for lower electronic states, 3 runs (64 to 78 atoms): 18 to 319 s each on 16 vCPUs (AMD EPYC).", "r²SCAN+rVV10 single point on a slab in our DFT code, with a search for lower electronic states, 2 runs (64 to 78 atoms): 115 to 147 s each on 16 vCPUs (AMD EPYC).", "optB88-vdW single point on a slab in our DFT code, with a search for lower electronic states, 2 runs (64 to 78 atoms): 35 to 63 s each on 16 vCPUs (AMD EPYC).", "RPBE single point on a slab in our DFT code, with a search for lower electronic states, 2 runs (64 to 78 atoms): 31 to 38 s each on 16 vCPUs (AMD EPYC).", "searches for saddles and their ends with a learned potential, and not DFT (78 atoms): 25 s on one shared H100.", "rev-vdW-DF2 force constants of an adsorbate by finite differences in our DFT code, 3 runs (78 atoms): 295 to 395 s each on 16 vCPUs (AMD EPYC)."]}